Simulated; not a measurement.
{"formula": "C8H8ClNO", "space_group": "Cc", "property": "effective masses", "method": {"name": "r²SCAN+rVV10 without spin–orbit coupling or phonons, as the bare bands' conductivity masses, averaged over each edge's carriers at 300 K", "program": "The DFT code and BoltzTraP2 26.3.1"}, "notes": ["A carrier's mass is the harmonic mean over directions.", "The distance to the next band is the least at one k-point, among the states within 0.1 eV of the edge.", "Coordinates of k are in the reciprocal axes of the conventional cell.", "The remaining notes are on the crystal's structure and ground state.", "In a crystal of molecules, the gap in r²SCAN+rVV10 was typically 35 to 45% narrower than by G₀W₀ in our tests."], "values": {"electron_mass_mₑ": 5.1, "electron_masses_by_direction_mₑ": {"along b": 3.9, "at 10° from [10−1]": 4.1, "at 21° from [101]": 12}, "electron_density_of_states_mass_mₑ": 5.3, "effective_density_of_conduction_states_at_300_K_per_cm3": 3.1e+20, "conduction_bottom_at": "zone-boundary point k = (0, 1, 0)", "distance_to_the_next_conduction_band_eV": 0.0, "hole_mass_mₑ": 5.3, "hole_masses_by_direction_mₑ": {"at 3° from the normal to the bc plane": 2.5, "at 3° from c": 7.4, "along b": 26}, "hole_density_of_states_mass_mₑ": 6.7, "effective_density_of_valence_states_at_300_K_per_cm3": 4.3e+20, "valence_top_at": "near k = (0.47, 0, 0.06)", "distance_to_the_next_valence_band_eV": 0.0}, "structure": {"cell": {"a": 4.91, "b": 18.236, "c": 8.577, "beta": 98.08}, "sites": [["C", "4a", 0, 0.0189, 0], ["C", "4a", 0.0738, 0.1197, 0.8296], ["C", "4a", 0.1561, 0.2614, 0.4728], ["C", "4a", 0.2374, 0.0383, 0.0994], ["C", "4a", 0.2616, 0.1989, 0.3798], ["C", "4a", 0.3123, 0.1392, 0.9301], ["C", "4a", 0.3951, 0.098, 0.0658], ["C", "4a", 0.4187, 0.4399, 0.365], ["H", "4a", 0.0123, 0.1518, 0.724], ["H", "4a", 0.0805, 0.3878, 0.6428], ["H", "4a", 0.0966, 0.1599, 0.3425], ["H", "4a", 0.2328, 0.4542, 0.2871], ["H", "4a", 0.3005, 0.0067, 0.2054], ["H", "4a", 0.3393, 0.2193, 0.2749], ["H", "4a", 0.3774, 0.4726, 0.0277], ["H", "4a", 0.3972, 0.2188, 0.7727], ["O", "4a", 0.2397, 0.2734, 0.6125], ["N", "4a", 0.46, 0.1995, 0.8843], ["Cl", "4a", 0.0336, 0.3498, 0.9936]], "relaxed_in": "r²SCAN+rVV10", "starting_structure": "a measured one from the Crystallography Open Database"}, "ground_state": {"method": "r²SCAN+rVV10", "program": "dft", "energy_above_hull_meV_per_atom": 234, "magnetic_order": "none"}, "notes_on_the_results": {"notes": ["The remaining notes are on the crystal's structure and ground state.", "Its volume ends 8% smaller than in the measured structure from which it began. The calculation leaves out thermal and zero-point expansion."], "on_the_method": {"known_error": "We have no test on crystals of molecules or on bands as narrow as its electrons' and holes', whose masses depend strongly on the functional, and whose real carriers often hop as small polarons."}}, "run_times": {"this_property": ["r²SCAN+rVV10 single point with band energies, 6 runs (38 atoms, 36 k-points): from 5 s (bands at 1 k-point) to 33 s (bands at 320 k-points) on 16 vCPUs (AMD EPYC), summing to 2.0 min.", "BoltzTraP2, band interpolation and Boltzmann transport (38 atoms, 5 bands, 426 irreducible k-points): 5 s on 4 vCPUs (AMD EPYC).", "Together these used 33 vCPU-minutes."]}}